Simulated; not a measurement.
{"material": "Ga(010) on Al-ended Ti₂AlC(0001) (211 MAX structure)", "family": "metal films on ceramics with which they would react", "design": {"metal": "Ga(010)", "substrate": "Ti2AlC(0001):Al"}, "interface": "Ga(010) on Al-ended Ti₂AlC(0001) (211 MAX structure)", "metal_structure": "α-gallium", "model": "A clean film on a clean face, at 0 K. It is strained to a common cell with at least six of its atoms to a layer, and never to a smaller one or a multiple of that, even where the two lattices match, so it usually meets the face at many different sites. The work of adhesion is the work to part them, or twice the metal's surface energy if that is less. The contact angle follows from it by the Young–Dupré equation.", "method": "r²SCAN+rVV10 with PAW at 450 eV, in the DFT code. The learned potential PET-MAD searched for the face's reconstruction and the film's placing, and DFT relaxed the lowest that it found, with the ceramic's lower half held and the film's outer layers rigid. There is no dipole correction. Each material's crystal and surface energy, and an insulator's band edges, were calculated once beforehand, and aren't among this design's timed runs.", "check_against_measurements": {"summary": "This method failed its check. On 45 pairs that would react, changes in the work of adhesion were 1.3 J/m² from those of liquid drops, mostly read at second hand, where 0.45 was allowed and predicting none gives 0.94. Under half of the large changes had the right sign. The drops' works were divided by 0.78, for temperature. A real drop lies on the products of its reaction, while this film lies on the unreacted crystal. The angle was not scored, and the height and any barrier are unchecked.", "properties": {}}, "warnings": ["This face's ending names its highest atoms, or an ionic crystal's highest cation, which needn't make up its whole outer plane."], "caution": "Some of these results are doubtful; see the notes after them.", "work_of_adhesion_J_per_m2": 1.94, "work_to_part_J_per_m2": 1.94, "work_to_part_before_sides_relax_J_per_m2": 2.15, "work_to_part_by_PET_MAD_J_per_m2": 1.85, "given_back_as_sides_relax_J_per_m2": {"film": 0.19, "ceramic": 0.02}, "contact_angle_degrees": 62, "metal_surface_energy_J_per_m2": 1.32, "ceramic_surface_energy_mean_of_both_faces_J_per_m2": 2.33, "first_layer_above_highest_ceramic_atom_angstrom": 2.27, "first_layer_to_nearest_ceramic_atom": {"Ga–Al": {"least_angstrom": 2.51, "mean_angstrom": 2.59, "film_atoms": 10, "film_atoms_near_the_least": 10, "near_means_within_angstrom": 0.35}, "Ga–Ti": {"least_angstrom": 4.5, "mean_angstrom": 4.68, "film_atoms": 10, "film_atoms_near_the_least": 9, "near_means_within_angstrom": 0.35}, "Ga–C": {"least_angstrom": 5.65, "mean_angstrom": 5.79, "film_atoms": 10, "film_atoms_near_the_least": 9, "near_means_within_angstrom": 0.35}}, "in_the_top_angstrom_of_a_cell_of_the_bare_face": "1 Al", "area_angstrom2": 96.6, "film_principal_strains": [0.0016, -0.0367], "angle_as_laid_between_film_shortest_in_plane_bond_and_face_shortest_repeat_degrees": 12.0, "k_mesh": [4, 2, 1], "crystals": ["Ti₂AlC is indexed in P63/mmc, with a = 3.049 Å, c = 13.687 Å, as DFT relaxed it. It started from the Materials Project's entry mp-12990, which PET-MAD relaxed first.", "Ga is indexed in Cmce, with a = 4.461 Å, b = 7.564 Å, c = 4.491 Å, as DFT relaxed it."], "structure_relaxed_by_PET_MAD": {"cell_angstrom": [[-3.049, -5.282, 0.0], [12.198, -10.563, 0.0], [0.0, 0.0, 33.848]], "elements": ["Al", "Al", "Al", "Al", "Al", "Al", "Al", "Al", "Al", "Al", "Al", "Al", "Ti", "Ti", "Ti", "Ti", "Ti", "Ti", "Ti", "Ti", "Ti", "Ti", "Ti", "Ti", "C", "C", "C", "C", "C", "C", "C", "C", "C", "C", "C", "C", "Ti", "Ti", "Ti", "Ti", "Ti", "Ti", "Ti", "Ti", "Ti", "Ti", "Ti", "Ti", "Al", "Al", "Al", "Al", "Al", "Al", "Al", "Al", "Al", "Al", "Al", "Al", "Ti", "Ti", "Ti", "Ti", "Ti", "Ti", "Ti", "Ti", "Ti", "Ti", "Ti", "Ti", "C", "C", "C", "C", "C", "C", "C", "C", "C", "C", "C", "C", "Ti", "Ti", "Ti", "Ti", "Ti", "Ti", "Ti", "Ti", "Ti", "Ti", "Ti", "Ti", "Ga", "Ga", "Ga", "Ga", "Ga", "Ga", "Ga", "Ga", "Ga", "Ga", "Ga", "Ga", "Ga", "Ga", "Ga", "Ga", "Ga", "Ga", "Ga", "Ga", "Ga", "Ga", "Ga", "Ga", "Ga", "Ga", "Ga", "Ga", "Ga", "Ga", "Ga", "Ga", "Ga", "Ga", "Ga", "Ga", "Ga", "Ga", "Ga", "Ga", "Ga", "Ga", "Ga", "Ga", "Ga", "Ga", "Ga", "Ga", "Ga", "Ga", "Ga", "Ga", "Ga", "Ga", "Ga", "Ga", "Ga", "Ga", "Ga", "Ga"], "positions_angstrom": [[9.16, -12.343, 16.859], [10.713, -9.75, 16.855], [-1.47, -4.37, 16.856], [0.029, -1.728, 16.851], [-0.045, -7.071, 16.822], [3.113, -7.005, 16.844], [1.604, -4.501, 16.846], [4.603, -4.234, 16.864], [4.501, -9.682, 16.857], [6.048, -7.066, 16.847], [6.035, -12.259, 16.909], [7.532, -9.625, 16.86], [10.684, -11.462, 14.651], [9.164, -14.102, 14.646], [0.021, -3.524, 14.62], [-1.514, -6.158, 14.617], [1.519, -6.168, 14.617], [4.563, -6.127, 14.631], [3.042, -3.518, 14.619], [3.04, -8.776, 14.636], [6.072, -8.8, 14.654], [4.553, -11.443, 14.659], [7.624, -11.438, 14.668], [9.152, -8.794, 14.666], [12.199, -10.568, 13.478], [10.679, -13.21, 13.48], [1.526, -2.638, 13.46], [0.002, -5.28, 13.462], [3.045, -5.276, 13.458], [6.095, -5.272, 13.479], [1.522, -7.918, 13.456], [4.568, -7.91, 13.475], [7.619, -7.923, 13.5], [6.094, -10.563, 13.498], [9.148, -10.563, 13.509], [7.625, -13.205, 13.509], [9.144, -12.324, 12.346], [10.667, -9.682, 12.345], [-1.528, -4.4, 12.322], [-0.005, -1.76, 12.322], [-0.003, -7.04, 12.31], [3.05, -7.039, 12.316], [1.523, -4.4, 12.312], [4.575, -4.398, 12.318], [4.574, -9.682, 12.336], [6.1, -7.041, 12.336], [6.098, -12.325, 12.351], [7.622, -9.684, 12.349], [10.673, -11.444, 10.059], [9.148, -14.085, 10.059], [0.0, -3.521, 10.059], [-1.525, -6.162, 10.059], [1.525, -6.162, 10.059], [4.574, -6.162, 10.059], [3.049, -3.521, 10.059], [3.049, -8.803, 10.059], [6.099, -8.803, 10.059], [4.574, -11.444, 10.059], [7.624, -11.444, 10.059], [9.148, -8.803, 10.059], [9.148, -12.325, 7.792], [10.672, -9.684, 7.792], [-1.525, -4.402, 7.792], [-0.001, -1.761, 7.792], [-0.001, -7.043, 7.792], [3.049, -7.043, 7.792], [1.524, -4.402, 7.792], [4.573, -4.402, 7.792], [4.573, -9.684, 7.792], [6.098, -7.043, 7.792], [6.098, -12.325, 7.792], [7.623, -9.684, 7.792], [12.197, -10.564, 6.618], [10.672, -13.205, 6.618], [1.524, -2.641, 6.618], [-0.001, -5.282, 6.618], [3.049, -5.282, 6.618], [6.098, -5.282, 6.618], [1.524, -7.923, 6.618], [4.574, -7.923, 6.618], [7.623, -7.923, 6.618], [6.098, -10.564, 6.618], [9.148, -10.564, 6.618], [7.623, -13.205, 6.618], [10.672, -11.444, 5.5], [9.148, -14.085, 5.5], [-0.0, -3.521, 5.5], [-1.525, -6.162, 5.5], [1.524, -6.162, 5.5], [4.574, -6.162, 5.5], [3.049, -3.521, 5.5], [3.049, -8.803, 5.5], [6.098, -8.803, 5.5], [4.574, -11.444, 5.5], [7.623, -11.444, 5.5], [9.148, -8.803, 5.5], [-0.754, -11.092, 19.108], [-1.715, -6.817, 19.123], [6.133, -18.463, 19.246], [5.009, -14.123, 19.218], [3.659, -10.113, 19.229], [1.844, -12.143, 19.14], [0.807, -8.008, 19.122], [-3.484, -8.839, 19.132], [7.494, -15.229, 19.344], [3.268, -16.222, 19.15], [-1.23, -8.934, 20.692], [-2.422, -4.779, 20.741], [5.517, -16.301, 20.755], [4.336, -12.102, 20.743], [0.018, -13.288, 20.753], [1.287, -10.085, 20.68], [-2.923, -11.014, 20.732], [8.039, -17.38, 20.759], [6.9, -13.054, 20.772], [2.655, -14.172, 20.73], [1.579, -10.604, 23.142], [-2.69, -11.66, 23.142], [-3.91, -7.434, 23.142], [7.068, -13.772, 23.142], [2.799, -14.829, 23.142], [-0.153, -12.526, 23.142], [-1.373, -8.3, 23.142], [6.556, -19.92, 23.142], [5.336, -15.695, 23.142], [4.116, -11.47, 23.142], [0.969, -8.491, 24.566], [-3.3, -9.547, 24.566], [7.678, -15.885, 24.566], [3.409, -16.942, 24.566], [2.189, -12.716, 24.566], [-0.763, -10.413, 24.566], [-1.983, -6.188, 24.566], [5.946, -17.808, 24.566], [4.726, -13.582, 24.566], [0.457, -14.638, 24.566], [-0.556, -11.132, 26.923], [-1.775, -6.906, 26.923], [6.153, -18.526, 26.923], [4.933, -14.301, 26.923], [3.714, -10.075, 26.923], [1.981, -11.998, 26.923], [0.762, -7.772, 26.923], [-3.508, -8.829, 26.923], [7.47, -15.167, 26.923], [3.201, -16.223, 26.923], [-1.166, -9.019, 28.348], [-2.385, -4.794, 28.348], [5.543, -16.413, 28.348], [4.323, -12.188, 28.348], [0.054, -13.244, 28.348], [1.372, -9.885, 28.348], [-2.898, -10.941, 28.348], [8.08, -17.279, 28.348], [6.86, -13.054, 28.348], [2.591, -14.11, 28.348]]}, "structure_relaxed_by_DFT": {"cell_angstrom": [[-3.049, -5.282, 0.0], [12.198, -10.563, 0.0], [0.0, 0.0, 33.848]], "elements": ["Al", "Al", "Al", "Al", "Al", "Al", "Al", "Al", "Al", "Al", "Al", "Al", "Ti", "Ti", "Ti", "Ti", "Ti", "Ti", "Ti", "Ti", "Ti", "Ti", "Ti", "Ti", "C", "C", "C", "C", "C", "C", "C", "C", "C", "C", "C", "C", "Ti", "Ti", "Ti", "Ti", "Ti", "Ti", "Ti", "Ti", "Ti", "Ti", "Ti", "Ti", "Al", "Al", "Al", "Al", "Al", "Al", "Al", "Al", "Al", "Al", "Al", "Al", "Ti", "Ti", "Ti", "Ti", "Ti", "Ti", "Ti", "Ti", "Ti", "Ti", "Ti", "Ti", "C", "C", "C", "C", "C", "C", "C", "C", "C", "C", "C", "C", "Ti", "Ti", "Ti", "Ti", "Ti", "Ti", "Ti", "Ti", "Ti", "Ti", "Ti", "Ti", "Ga", "Ga", "Ga", "Ga", "Ga", "Ga", "Ga", "Ga", "Ga", "Ga", "Ga", "Ga", "Ga", "Ga", "Ga", "Ga", "Ga", "Ga", "Ga", "Ga", "Ga", "Ga", "Ga", "Ga", "Ga", "Ga", "Ga", "Ga", "Ga", "Ga", "Ga", "Ga", "Ga", "Ga", "Ga", "Ga", "Ga", "Ga", "Ga", "Ga", "Ga", "Ga", "Ga", "Ga", "Ga", "Ga", "Ga", "Ga", "Ga", "Ga", "Ga", "Ga", "Ga", "Ga", "Ga", "Ga", "Ga", "Ga", "Ga", "Ga"], "positions_angstrom": [[9.176, -12.348, 16.853], [10.708, -9.76, 16.852], [-1.485, -4.374, 16.844], [0.026, -1.742, 16.831], [-0.031, -7.088, 16.799], [3.07, -7.009, 16.843], [1.598, -4.473, 16.842], [4.588, -4.241, 16.892], [4.521, -9.693, 16.865], [6.058, -7.05, 16.857], [6.067, -12.278, 16.902], [7.563, -9.627, 16.858], [10.685, -11.462, 14.64], [9.161, -14.099, 14.63], [0.017, -3.523, 14.6], [-1.516, -6.157, 14.596], [1.514, -6.165, 14.602], [4.564, -6.131, 14.626], [3.037, -3.522, 14.603], [3.043, -8.781, 14.633], [6.08, -8.8, 14.655], [4.561, -11.446, 14.649], [7.63, -11.442, 14.66], [9.16, -8.799, 14.656], [12.197, -10.567, 13.474], [10.676, -13.21, 13.474], [1.525, -2.637, 13.453], [0.001, -5.279, 13.455], [3.044, -5.279, 13.462], [6.099, -5.271, 13.488], [1.521, -7.923, 13.463], [4.571, -7.91, 13.488], [7.62, -7.925, 13.507], [6.095, -10.564, 13.504], [9.152, -10.563, 13.505], [7.628, -13.204, 13.504], [9.143, -12.322, 12.346], [10.667, -9.682, 12.346], [-1.528, -4.399, 12.321], [-0.005, -1.758, 12.322], [0.001, -7.042, 12.313], [3.053, -7.041, 12.327], [1.525, -4.401, 12.313], [4.579, -4.4, 12.326], [4.577, -9.681, 12.347], [6.102, -7.041, 12.348], [6.098, -12.323, 12.357], [7.622, -9.682, 12.358], [10.673, -11.444, 10.059], [9.148, -14.085, 10.059], [0.0, -3.521, 10.059], [-1.525, -6.162, 10.059], [1.525, -6.162, 10.059], [4.574, -6.162, 10.059], [3.049, -3.521, 10.059], [3.049, -8.803, 10.059], [6.099, -8.803, 10.059], [4.574, -11.444, 10.059], [7.624, -11.444, 10.059], [9.148, -8.803, 10.059], [9.148, -12.325, 7.792], [10.672, -9.684, 7.792], [-1.525, -4.402, 7.792], [-0.001, -1.761, 7.792], [-0.001, -7.043, 7.792], [3.049, -7.043, 7.792], [1.524, -4.402, 7.792], [4.573, -4.402, 7.792], [4.573, -9.684, 7.792], [6.098, -7.043, 7.792], [6.098, -12.325, 7.792], [7.623, -9.684, 7.792], [12.197, -10.564, 6.618], [10.672, -13.205, 6.618], [1.524, -2.641, 6.618], [-0.001, -5.282, 6.618], [3.049, -5.282, 6.618], [6.098, -5.282, 6.618], [1.524, -7.923, 6.618], [4.574, -7.923, 6.618], [7.623, -7.923, 6.618], [6.098, -10.564, 6.618], [9.148, -10.564, 6.618], [7.623, -13.205, 6.618], [10.672, -11.444, 5.5], [9.148, -14.085, 5.5], [-0.0, -3.521, 5.5], [-1.525, -6.162, 5.5], [1.524, -6.162, 5.5], [4.574, -6.162, 5.5], [3.049, -3.521, 5.5], [3.049, -8.803, 5.5], [6.098, -8.803, 5.5], [4.574, -11.444, 5.5], [7.623, -11.444, 5.5], [9.148, -8.803, 5.5], [-0.668, -11.023, 19.103], [-1.686, -6.803, 19.094], [6.155, -18.48, 19.234], [4.967, -14.147, 19.246], [3.626, -10.166, 19.214], [1.818, -12.142, 19.121], [0.847, -7.906, 19.139], [-3.44, -8.819, 19.083], [7.479, -15.19, 19.349], [3.227, -16.212, 19.139], [-1.183, -8.904, 20.705], [-2.392, -4.789, 20.728], [5.538, -16.329, 20.76], [4.336, -12.127, 20.769], [0.041, -13.319, 20.781], [1.307, -10.037, 20.69], [-2.88, -10.967, 20.74], [8.056, -17.357, 20.757], [6.869, -13.027, 20.781], [2.613, -14.157, 20.75], [1.572, -10.611, 23.142], [-2.698, -11.668, 23.142], [-3.917, -7.442, 23.142], [7.061, -13.78, 23.142], [2.792, -14.837, 23.142], [-0.16, -12.534, 23.142], [-1.38, -8.308, 23.142], [6.548, -19.928, 23.142], [5.329, -15.703, 23.142], [4.109, -11.477, 23.142], [0.962, -8.499, 24.567], [-3.307, -9.555, 24.567], [7.67, -15.893, 24.567], [3.401, -16.95, 24.567], [2.182, -12.724, 24.567], [-0.77, -10.421, 24.567], [-1.99, -6.196, 24.567], [5.938, -17.816, 24.567], [4.719, -13.59, 24.567], [0.45, -14.646, 24.567], [-0.563, -11.14, 26.924], [-1.783, -6.914, 26.924], [6.146, -18.534, 26.924], [4.926, -14.309, 26.924], [3.706, -10.083, 26.924], [1.974, -12.006, 26.924], [0.754, -7.78, 26.924], [-3.515, -8.836, 26.924], [7.463, -15.175, 26.924], [3.194, -16.231, 26.924], [-1.173, -9.027, 28.349], [-2.392, -4.801, 28.349], [5.536, -16.421, 28.349], [4.316, -12.196, 28.349], [0.047, -13.252, 28.349], [1.364, -9.893, 28.349], [-2.905, -10.949, 28.349], [8.073, -17.287, 28.349], [6.853, -13.062, 28.349], [2.584, -14.118, 28.349]]}, "notes_on_the_results": {"warnings": ["Ga(010) is a costly face of α-Ga (1.32 J/m², against 0.75 for (100) by the same method), so it overstates how strongly gallium can hold.", "By PET-MAD's energies of known phases, these two would react, by 0.07 eV an atom. This is their contact before any new phase has grown."]}, "run_times": ["search of a film's placings with PET-MAD (156 atoms): 70 s on 16 vCPUs (AMD EPYC).", "r²SCAN+rVV10 relaxation of a slab, 5 runs (60 to 156 atoms): 57 to 2,118 s each on 16 vCPUs (AMD EPYC, Intel Xeon)."]}